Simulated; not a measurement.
{"formula": "Ba4AsTe2Cl", "space_group": "P2/m", "property": "effective masses", "method": {"name": "r²SCAN+rVV10 without spin–orbit coupling or phonons, as the bare bands' conductivity masses, averaged over each edge's carriers at 300 K", "program": "The DFT code and BoltzTraP2 26.3.1", "known_error": "In our tests against HSE06 with spin–orbit coupling, r²SCAN's mean masses were 8% off for the electrons of 12 semiconductors and 13% off for the holes of nine, which were mostly too light."}, "notes": ["A carrier's mass is the harmonic mean over directions.", "The distance to the next band is the least at one k-point, among the states within 0.1 eV of the edge.", "Spin–orbit coupling on its heavy atoms can change the masses markedly.", "The remaining notes are on the crystal's structure and ground state.", "Without spin–orbit coupling, a narrow gap in r²SCAN+rVV10 of a compound of Sb, Te, Hg or Tl can be too wide as well as too narrow.", "With spin–orbit coupling a gap in r²SCAN+rVV10 is usually too narrow, so it needn't be nearer the real one than the gap without."], "structure": {"cell": {"a": 8.275, "b": 4.834, "c": 8.343, "beta": 109.04}, "sites": [["Ba", "2m", 0.2402, 0, 0.7604], ["Ba", "2n", 0.2367, 0.5, 0.2319], ["As", "1a", 0, 0, 0], ["Te", "1f", 0, 0.5, 0.5], ["Te", "1g", 0.5, 0, 0.5], ["Cl", "1e", 0.5, 0.5, 0]], "relaxed_in": "r²SCAN+rVV10", "starting_structure": "a calculated one from the Alexandria database"}, "values": {"electron_mass_mₑ": 0.42, "electron_masses_by_direction_mₑ": {"along b": 0.31, "along [101]": 0.32, "along [10−1]": 1.2}, "electron_density_of_states_mass_mₑ": 0.53, "effective_density_of_conduction_states_at_300_K_per_cm3": 9.7e+18, "conduction_bottom_at": "Γ", "distance_to_the_next_conduction_band_eV": 0.0, "hole_mass_mₑ": 0.67, "hole_masses_by_direction_mₑ": {"along b": 0.43, "along [101]": 0.57, "at 2° from [10−1]": 2.6}, "hole_density_of_states_mass_mₑ": 0.89, "effective_density_of_valence_states_at_300_K_per_cm3": 2.1e+19, "valence_top_at": "Γ", "distance_to_the_next_valence_band_eV": 0.0}, "ground_state": {"method": "r²SCAN+rVV10", "program": "dft", "energy_above_hull_meV_per_atom": 32, "magnetic_order": "none"}, "run_times": {"this_property": ["r²SCAN+rVV10 single point with band energies, 6 runs (8 atoms, 80 k-points): from 5 s (bands at 52 k-points) to 28 s (bands at 260 k-points) on 16 vCPUs, summing to 1.9 min.", "BoltzTraP2, band interpolation and Boltzmann transport (8 atoms, 5 bands, 813 irreducible k-points): 23 s on 4 vCPUs (AMD EPYC).", "Together these used 31 vCPU-minutes."]}}